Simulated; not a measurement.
{"formula": "C18H10N4O4Zn", "space_group": "P-1", "property": "band gap", "method": {"name": "HSE06, without phonons or spin–orbit coupling, but for the values that name the coupling", "program": "dft", "known_error": "In our tests on 150 semiconductors to which it gave 1 to 4 eV, HSE06 missed the measured gap by 0.3 eV on average, and was up to about 1 eV too narrow in ionic ones."}, "notes": ["Coordinates of k are in the reciprocal axes of the conventional cell."], "structure": {"cell": {"a": 6.723, "b": 8.158, "c": 14.003, "alpha": 103.33, "beta": 97.67, "gamma": 95.42}, "sites": [["Zn", "2i", 0.1216, 0.5028, 0.403], ["C", "2i", 0.0048, 0.5962, 0.8065], ["C", "2i", 0.024, 0.0834, 0.518], ["C", "2i", 0.0232, 0.2022, 0.4525], ["C", "2i", 0.0392, 0.7175, 0.9868], ["C", "2i", 0.0765, 0.8294, 0.1533], ["C", "2i", 0.099, 0.0929, 0.8607], ["C", "2i", 0.1125, 0.6175, 0.9023], ["C", "2i", 0.1382, 0.2053, 0.0273], ["C", "2i", 0.1786, 0.327, 0.2078], ["C", "2i", 0.2371, 0.4351, 0.736], ["C", "2i", 0.2486, 0.2268, 0.1265], ["C", "2i", 0.2879, 0.5391, 0.9124], ["C", "2i", 0.3504, 0.4461, 0.829], ["C", "2i", 0.3901, 0.7866, 0.4066], ["C", "2i", 0.4222, 0.1492, 0.1462], ["C", "2i", 0.4391, 0.2813, 0.3193], ["C", "2i", 0.4835, 0.8236, 0.7569], ["C", "2i", 0.506, 0.9566, 0.4541], ["O", "2i", 0.0405, 0.8458, 0.6373], ["O", "2i", 0.0969, 0.3593, 0.4978], ["O", "2i", 0.3113, 0.7065, 0.4649], ["O", "2i", 0.3713, 0.733, 0.3151], ["N", "2i", 0.0687, 0.5067, 0.7251], ["N", "2i", 0.1453, 0.7352, 0.0778], ["N", "2i", 0.2062, 0.1094, 0.9495], ["N", "2i", 0.2746, 0.3539, 0.3017], ["H", "2i", 0.0651, 0.1353, 0.5976], ["H", "2i", 0.1483, 0.0153, 0.7966], ["H", "2i", 0.162, 0.8437, 0.2269], ["H", "2i", 0.2849, 0.3684, 0.6684], ["H", "2i", 0.3702, 0.5558, 0.9866], ["H", "2i", 0.3485, 0.8784, 0.7371], ["H", "2i", 0.4035, -0.0118, 0.5919], ["H", "2i", 0.4795, 0.0691, 0.0856], ["H", "2i", 0.4854, 0.3832, 0.8323], ["H", "2i", 0.5119, 0.3054, 0.3962]], "relaxed_in": "r²SCAN+rVV10", "starting_structure": "a measured one from the Crystallography Open Database"}, "values": {"band_gap_eV": 3.67, "gap_type": "indirect", "valence_top_at": "zone-boundary point k = (0, 0, 0.5)", "conduction_bottom_at": "zone-boundary point k = (0.5, 0, −0.5)", "least_direct_gap_eV": 3.79, "least_direct_gap_at": "zone-boundary point k = (0, 0, 0.5)", "band_gap_with_spin_orbit_eV": 3.67}, "ground_state": {"method": "r²SCAN+rVV10", "program": "dft", "energy_above_hull_meV_per_atom": 223, "band_gap_eV": 2.56, "magnetic_order": "none"}, "notes_on_the_results": {"notes": ["Spin–orbit coupling doesn't change the gap in r²SCAN on this structure, and so is taken not to change HSE06's.", "The remaining notes are on the crystal's structure and ground state.", "Its volume ends 8% smaller than in the measured structure from which it began. The calculation leaves out thermal and zero-point expansion."]}, "run_times": {"this_property": ["HSE06 single point with band energies (74 atoms, 12 k-points, bands at 7 k-points): 34 s on 32 vCPUs (AMD EPYC).", "r²SCAN single point, 2 runs (74 atoms): 9 s (18 k-points) and 28 s (64 k-points) on 16 vCPUs (AMD EPYC).", "r²SCAN single point with band energies, 2 runs (74 atoms, 18 k-points): 28 s (bands at 46 k-points) and 37 s (bands at 94 k-points) on 16 vCPUs (AMD EPYC).", "r²SCAN+SOC single point with band energies (74 atoms, 18 k-points, with a search for the band edges over many further k-points): 53 s on 16 vCPUs (AMD EPYC).", "Together these used 59 vCPU-minutes.", "Of these, the runs added for a study of the band edges with spin–orbit coupling (methods run: r²SCAN, r²SCAN+SOC) used 41 vCPU-minutes.", "A calculation may also rest on runs that weren't added for it."]}}